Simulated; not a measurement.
{"reaction": "[TeO(OH)₂(H₂O)₂] + C₃H₄O₄ ⇌ [Te(C₃H₃O₄)(OH)₃(H₂O)] + H₂O", "what": "Exchange of hydroxide, oxide or water for C₃H₄O₄, to give Te(IV) with 1 × malonate, at a net charge of 0", "ligand": {"name": "malonate", "as_a_neutral_molecule": "C₃H₄O₄", "SMILES_without_its_movable_protons,_and_with_its_donors_numbered": "[O-:1]C(=[O:2])CC([O-:3])=[O:4]"}, "about": "An equilibrium in water at 25 °C and infinite dilution, of the sort that decides what wet etches, cleans and polishes dissolve and keep in solution. A complex here has one central atom, and is given in its lowest form found, with whatever number of bound waters that has. Ions and ligands are crossed to fill series, so many of these species would really precipitate, polymerise or react further, or form too slowly to be seen, and none of that is considered.", "series": ["Exchange of hydroxide, oxide or water for C₃H₄O₄, to give M(IV) with 1 × malonate, at a net charge of 0", "Exchange of hydroxide, oxide or water for L, with a charge of 0, to give Te(IV) with 1 × L, at a net charge of 0", "Exchange of hydroxide, oxide or water for C₃H₄O₄, to give Te(IV) with n × malonate, at a net charge of 0", "Exchange of hydroxide, oxide or water for C₃H₄O₄, to give Te(IV) with 1 × malonate, at a net charge of q"], "method": {"solvent": "There are two models of the water, both inside a continuum. The fuller one gives each solute 12 explicit outer waters, beyond any that are bound to its centre. The other has no outer waters. The continuum has no hydrogen bonds, and hydrates small or highly charged ions too weakly, so without outer waters a reaction that neutralises charge is often too favourable by many powers of ten.", "structures": "The learned potential OrbMol-v2, with a cheap continuum and corrections from DFT, searched the number of bound waters, the donors, the protons' places, the shape and the conformation. The lowest forms were then relaxed in B3LYP-D4 by PySCF, in C-PCM water with SMD's radii, with def2-SVP on H to F, def2-TZVP on heavier atoms (less the main groups' f functions), and diffuse functions on N, chalcogens and halogens. They were ranked by their free energy in ωB97M-V, the main method, less 8 kJ/mol for each bound water, which is our estimate of its gain from outer waters. The lowest was given outer waters, as were any close second and any likely form with one or two more bound waters, which may last only among outer ones. The lowest of those was then taken, by that method and the potential's vibrations, or by DFT's own where those were in doubt. It's used in every method. The model with no outer waters uses the form from which that cluster was begun, which needn't be its own lowest. Except under its clusters, a species is described below as it is with no outer waters.", "outer_waters": "The learned potential searched about 250 arrangements of the outer waters on that form, and B3LYP-D4 relaxed the whole of the likeliest cluster in which the solute keeps its protons and ligands. Its vibrations are from one-sided differences of DFT's forces, less the potential's estimate of their anharmonic error. A solute X has the chemical potential of X(H₂O)₁₂, less that of (H₂O)₁₂ at a twelfth of the liquid's concentration. One minimum so stands for the liquid's many arrangements. Bound waters may come off as it relaxes, which leaves more than 12 outer ones, and those further ones are subtracted at water's own chemical potential. The solute's conformation isn't searched again among the waters, so it may keep an inner hydrogen bond that they would really open. A free ligand, or an ion with only water's ligands, usually has the mean of two or three independent searches. Any CCSD(T) value with outer waters is ωB97M-V's, plus what CCSD(T) changes in the reaction without them, in which each proton is for this counted as H₃O⁺ less H₂O. There is none if a species has another form among the waters.", "free_energies": "All methods share the terms for nuclear motion: a rigid rotor with B3LYP-D4's unscaled harmonic vibrations, from differences of its forces, with Grimme's free-rotor entropy for modes under about 100 cm⁻¹. Small imaginary wavenumbers, which waters' nearly free turns often give, count as real. The terms include the spin's multiplicity and the symmetry number, which for a complex and its clusters is that of its donors on the nearest ideal polyhedron, halved if it's chiral and its ligand isn't. A linear complex has the whole molecule's, if that is larger. Other forms, conformers and orbital degeneracy aren't counted. Solutes are at 1 mol/L, and water is the pure liquid.", "open_forms": "Where one of the free ligand's lowest forms was closed by a hydrogen bond from an acidic OH, its open conformers were searched too, and the lowest was also given outer waters, unless it lay far higher.", "energies": "Final energies are single points by PySCF, in the def2-TZVPD basis with density fitting, in SMD's continuum of water at 25 °C, with SMD18's radii for Br and I and at least 2 Å for each metal. Elements past Kr have def2's scalar-relativistic core potentials, and there is no other relativity, no spin–orbit coupling and no counterpoise correction. The second continuum is C-PCM, with 1.2 times the van der Waals radii (1.32 Å for H, and at least 2.4 Å for metals) and no surface tensions. The values in a vacuum are on the same structures. There most ions with two or more negative charges don't bind their last electrons, which only the basis holds in. CCSD(T) is a composite estimate of its basis limit in a vacuum, with ωB97M-V's solvation energy added: Hartree–Fock in quadruple zeta, MP2's correlation extrapolated from triple and quadruple zeta (both by PySCF), and Psi4's DLPNO-CCSD(T) less its local MP2 in triple zeta, with its normal cut-offs, but for a tight one on pairs and looser ones on triples. The bases are jun-cc-pV(n+d)Z for H, B to F and Al to Cl, cc-pwCVnZ for the d block, and aug-cc-pwCVnZ less its highest diffuse shell for the heavier p block, with core potentials from Cu on. The d block's outer cores and the heavier p block's d shells are correlated, and other cores are frozen. On 14 small reactions of ours, the local approximation was 0.014 eV (0.6% of their mean size) from canonical CCSD(T) on average, and at most 0.04 eV (3%), and bound every complex a little too weakly.", "water": "With outer waters, a water molecule's chemical potential is the step from (H₂O)₁₂ to (H₂O)₁₃, by the means of about 16 searches of each. Without them, it's that of one molecule in the continuum, at 55.34 mol/L.", "properties": "Charges, spins and Wiberg's bond orders are of ωB97M-V's orbitals in SMD, in intrinsic atomic orbitals that are built on the free atoms' Hartree–Fock orbitals. The frontier levels are that calculation's too, where the lowest empty one is often a diffuse state, and the dipole is about the centre of mass.", "tests": "Of 464 species that were searched again with twice the starts, 13 came out over 14 kJ/mol lower with outer waters, which is 2.5 powers of ten in a constant, and 13 as much higher. The largest fall was 25 kJ/mol. Of 925 searches of outer waters on ions that had several, 1 ended over 25 kJ/mol above their middle one, or the lower of two. Such a stray is left out, but wouldn't be noticed in a complex with a ligand, which nearly always has only one. In 189 reactions with no outer waters, ωB97M-V/def2-QZVPPD was 2.9 kJ/mol from the main method on average (4.2% of their free energies' mean size). In 189 reactions with no outer waters, ωB97M-V by Psi4 was 0.9 kJ/mol from the main method on average (1.3% of their free energies' mean size).", "runs": "The runs below include those on rival forms, whose warnings needn't apply to the forms that are used."}, "results": [{"model": "with 12 outer waters", "equation": "[TeO(OH)₂(H₂O)₂] + C₃H₄O₄ ⇌ [Te(C₃H₃O₄)(OH)₃(H₂O)] + H₂O", "known_error": "We found too few measured constants of this sort to check it. As a rough guide, this is the check of our binding constants. Against 553 binding constants that were measured, or follow from measured constants, ωB97M-V's values with 12 outer waters were 2.5 powers of ten off on average (50% of their mean size), with a mean error of +1.8.", "scatter": "Independent searches of one solute's outer waters scatter by about 6 kJ/mol, which here is a standard deviation of about 1.4 in the value.", "log₁₀ K of exchange": {"ωB97M-V": 2.6, "PBE0-D3(BJ)": 2.2, "r²SCAN-D4": 2.0}, "agreement": "The 3 methods agree in sign, and span 0.6, or 23% of ωB97M-V's value. They share the structures and the model of the water, whose errors aren't in that spread."}, {"model": "with no outer waters", "equation": "[TeO(OH)₂(H₂O)] + C₃H₄O₄ ⇌ [Te(C₃H₃O₄)(OH)₃] + H₂O", "known_error": "We found too few measured constants of this sort to check it. As a rough guide, this is the check of our binding constants. Against 553 binding constants that were measured, or follow from measured constants, ωB97M-V's values with no outer waters were 9.3 powers of ten off on average (185% of their mean size), with a mean error of +9.3.", "log₁₀ K of exchange": {"ωB97M-V": 4.7, "PBE0-D3(BJ)": 6.1, "r²SCAN-D4": 6.2, "LC-ωPBE-D3(BJ)": 5.4, "CCSD(T)": 3.3}, "agreement": "The 5 methods agree in sign, and span 2.9, or 62% of ωB97M-V's value. They share the structures and the model of the water, whose errors aren't in that spread.", "in_another_continuum": {"ωB97M-V in C-PCM": 4.9}}], "free_energy's_parts_kJ_per_mol": {"ωB97M-V energy in a vacuum": -83.4, "ωB97M-V SMD solvation": 27.8, "B3LYP-D4 nuclear motion, with spin and symmetry": 28.5, "total with no outer waters": -27.1, "ωB97M-V change to the model with outer waters": 12.3, "total with 12 outer waters": -14.8}, "species": [{"species": "[TeO(OH)₂(H₂O)]", "spin": "singlet", "coordination_number": 4, "shape": "seesaw", "opposite_each_other": ["H₂O and OH"], "bonds_to_the_centre": [{"donor": "O", "B3LYP-D4_lengths_Å": [1.839], "ωB97M-V_bond_orders": [1.16]}, {"donor": "OH", "B3LYP-D4_lengths_Å": [1.991, 2.003], "ωB97M-V_bond_orders": [0.7, 0.67]}, {"donor": "H₂O", "B3LYP-D4_lengths_Å": [2.674], "ωB97M-V_bond_orders": [0.1]}], "ωB97M-V_charges_e": {"Te": 2.05, "OH, on average": -0.5, "O": -1.12, "H₂O": 0.07}, "most_positive_proton": {"on": "O", "ωB97M-V_charge_e": 0.423, "B3LYP-D4_bond_length_Å": 0.972}, "ωB97M-V_levels_eV": {"highest filled": -10.32, "lowest empty": 0.553}, "ωB97M-V_dipole_D": 5.35, "ωB97M-V_SMD_solvation_energy_kJ_per_mol": -122.1, "CCSD_T1_diagnostic": 0.0185, "B3LYP-D4_zero_point_energy_kJ_per_mol": 134.7, "symmetry_number": 0.5, "searched": {"relaxations by the learned potential": 264, "constitutions ranked by DFT": 13, "forms that DFT began to relax": 9}, "other_forms": [{"form": "[TeO(OH)₂]", "spin": "singlet", "shape": "trigonal pyramidal", "donors": {"OH": 2, "O": 1}, "free_energy_above_it_with_no_outer_waters_kJ_per_mol": {"ωB97M-V": -7.1, "PBE0-D3(BJ)": -7.2, "r²SCAN-D4": -5.8, "LC-ωPBE-D3(BJ)": -8.9}}, {"form": "[Te(OH)₄]", "spin": "singlet", "shape": "seesaw", "donors": {"OH": 4}, "free_energy_above_it_with_no_outer_waters_kJ_per_mol": {"ωB97M-V": 0.7, "PBE0-D3(BJ)": 0.6, "r²SCAN-D4": -2.0, "LC-ωPBE-D3(BJ)": 0.2}}], "forms_compared_with_outer_waters": {"about": "Each is from its own search, and as DFT left it. Their free energies are by ωB97M-V and the learned potential's vibrations, and are unsure by about 10 kJ/mol. ", "forms": [{"form": "[TeO(OH)₂(H₂O)₂]", "spin": "singlet", "shape": "square pyramidal", "free_energy_kJ_per_mol": 0}, {"form": "[Te(OH)₄(H₂O)]", "spin": "singlet", "shape": "square pyramidal", "donors": {"OH": 4, "H₂O": 1}, "free_energy_kJ_per_mol": 9}]}, "its_clusters_with_outer_waters": [{"its_form_in_this_cluster": {"form": "[TeO(OH)₂(H₂O)₂]", "spin": "singlet", "shape": "square pyramidal", "donors": {"OH": 2, "O": 1, "H₂O": 2}}, "hydrogen_bonds_given_to_the_outer_waters": 6, "hydrogen_bonds_taken_from_them": 5, "ωB97M-V_charge_on_them_e": -0.01, "B3LYP-D4_bonds_to_the_centre_Å": {"O": [1.881], "OH": [1.969, 2.017], "H₂O": [2.571, 2.774]}, "ωB97M-V_chemical_potential_less_that_with_no_outer_waters_kJ_per_mol": 10.4}, {"hydrogen_bonds_given_to_the_outer_waters": 4, "hydrogen_bonds_taken_from_them": 4, "ωB97M-V_charge_on_them_e": 0.01, "B3LYP-D4_bonds_to_the_centre_Å": {"O": [1.868], "OH": [1.957, 2.001], "H₂O": [2.515]}, "ωB97M-V_chemical_potential_less_that_with_no_outer_waters_kJ_per_mol": -7.3}]}, {"species": "C₃H₄O₄", "spin": "singlet", "the_ligands'_movable_protons_are_on": {"carboxyl O": 2}, "most_positive_proton": {"on": "O", "ωB97M-V_charge_e": 0.434, "B3LYP-D4_bond_length_Å": 0.977}, "ωB97M-V_most_negative_donor's_charge_e": -0.59, "ωB97M-V_levels_eV": {"highest filled": -10.992, "lowest empty": 0.852}, "ωB97M-V_dipole_D": 4.01, "ωB97M-V_SMD_solvation_energy_kJ_per_mol": -56.5, "CCSD_T1_diagnostic": 0.0157, "B3LYP-D4_zero_point_energy_kJ_per_mol": 200.4, "symmetry_number": 1, "searched": {"relaxations by the learned potential": 352, "constitutions ranked by DFT": 2, "forms that DFT began to relax": 8}, "other_forms": [{"form": "C₃H₄O₄", "spin": "singlet", "the_ligands'_movable_protons_are_on": {"carboxyl O": 2}, "conformation": "closed by a hydrogen bond from an acidic OH to another of its oxygens", "free_energy_above_it_with_no_outer_waters_kJ_per_mol": {"ωB97M-V": -3.6, "PBE0-D3(BJ)": -7.9, "r²SCAN-D4": -8.0, "LC-ωPBE-D3(BJ)": -5.3}}], "forms_compared_with_outer_waters": {"about": "Each is from its own search, and as DFT left it. Their free energies are by ωB97M-V and the learned potential's vibrations, and are unsure by about 10 kJ/mol. ", "forms": [{"form": "C₃H₄O₄", "spin": "singlet", "the_ligands'_movable_protons_are_on": {"carboxyl O": 2}, "free_energy_kJ_per_mol": 0}, {"form": "C₃H₄O₄", "spin": "singlet", "the_ligands'_movable_protons_are_on": {"carboxyl O": 2}, "conformation": "closed by a hydrogen bond from an acidic OH to another of its oxygens", "free_energy_kJ_per_mol": 7}]}, "its_clusters_with_outer_waters": [{"hydrogen_bonds_given_to_the_outer_waters": 2, "hydrogen_bonds_taken_from_them": 4, "ωB97M-V_charge_on_them_e": 0.11, "ωB97M-V_chemical_potential_less_that_with_no_outer_waters_kJ_per_mol": 4.6}, {"hydrogen_bonds_given_to_the_outer_waters": 2, "hydrogen_bonds_taken_from_them": 5, "ωB97M-V_charge_on_them_e": 0.05, "ωB97M-V_chemical_potential_less_that_with_no_outer_waters_kJ_per_mol": -3.6}, {"hydrogen_bonds_given_to_the_outer_waters": 2, "hydrogen_bonds_taken_from_them": 3, "ωB97M-V_charge_on_them_e": 0.13, "ωB97M-V_chemical_potential_less_that_with_no_outer_waters_kJ_per_mol": 4.9}]}, {"species": "[Te(C₃H₃O₄)(OH)₃]", "spin": "singlet", "coordination_number": 4, "shape": "seesaw", "opposite_each_other": ["OH and carboxyl O of C₃H₃O₄"], "bonds_to_the_centre": [{"donor": "carboxyl O of C₃H₃O₄", "B3LYP-D4_lengths_Å": [2.354], "ωB97M-V_bond_orders": [0.26]}, {"donor": "OH", "B3LYP-D4_lengths_Å": [1.943, 1.961, 1.973], "ωB97M-V_bond_orders": [0.81, 0.76, 0.72]}], "ωB97M-V_charges_e": {"Te": 2.13, "C₃H₃O₄": -0.71, "OH, on average": -0.48}, "the_ligands'_movable_protons_are_on": {"carboxyl O": 1}, "most_positive_proton": {"on": "O", "ωB97M-V_charge_e": 0.419, "B3LYP-D4_bond_length_Å": 0.976}, "ωB97M-V_levels_eV": {"highest filled": -10.451, "lowest empty": 0.287}, "ωB97M-V_dipole_D": 9.16, "ωB97M-V_SMD_solvation_energy_kJ_per_mol": -120.0, "CCSD_T1_diagnostic": 0.0169, "B3LYP-D4_zero_point_energy_kJ_per_mol": 278.0, "symmetry_number": 1, "searched": {"relaxations by the learned potential": 220, "constitutions ranked by DFT": 30, "forms that DFT began to relax": 9}, "other_forms": [{"form": "[Te(C₃H₃O₄)(OH)₃(H₂O)]", "spin": "singlet", "shape": "square pyramidal", "donors": {"carboxyl O of C₃H₃O₄": 1, "OH": 3, "H₂O": 1}, "the_ligands'_movable_protons_are_on": {"carboxyl O": 1}, "free_energy_above_it_with_no_outer_waters_kJ_per_mol": {"ωB97M-V": 14.8, "PBE0-D3(BJ)": 20.1, "r²SCAN-D4": 17.1, "LC-ωPBE-D3(BJ)": 20.8}}], "B3LYP-D4_harmonic_wavenumbers_cm⁻¹": "6 27 52 92 104 132 137 149 221 236 264 293 316 336 438 461 470 558 587 628 668 669 755 769 902 908 927 963 969 1014 1212 1273 1279 1298 1339 1434 1476 1574 1753 3012 3071 3117 3153 3715 3718", "B3LYP-D4_atoms_Å": "Te 0.000 0.000 0.000; O -1.859 -1.557 -2.558; C -1.781 -2.302 -1.547; O -1.176 -1.983 -0.474; C -2.432 -3.675 -1.555; C -3.177 -4.119 -2.803; O -3.726 -5.208 -2.856; O -3.211 -3.291 -3.834; H -1.656 -4.428 -1.341; H -3.134 -3.730 -0.707; O 0.610 1.826 0.430; O -1.614 0.347 1.058; O -0.653 0.652 -1.709; H -2.707 -2.454 -3.582; H -0.045 2.512 0.199; H -2.206 -0.429 1.023; H -1.126 -0.095 -2.180", "its_clusters_with_outer_waters": [{"its_form_in_this_cluster": {"form": "[Te(C₃H₃O₄)(OH)₃(H₂O)]", "spin": "singlet", "shape": "square pyramidal", "donors": {"carboxyl O of C₃H₃O₄": 1, "OH": 3, "H₂O": 1}, "the_ligands'_movable_protons_are_on": {"carboxyl O": 1}}, "hydrogen_bonds_given_to_the_outer_waters": 3, "hydrogen_bonds_taken_from_them": 5, "ωB97M-V_charge_on_them_e": 0.0, "B3LYP-D4_bonds_to_the_centre_Å": {"carboxyl O of C₃H₃O₄": [2.606], "OH": [1.94, 1.95, 1.99], "H₂O": [2.549]}, "ωB97M-V_chemical_potential_less_that_with_no_outer_waters_kJ_per_mol": 6.8}], "the_first_cluster's_B3LYP-D4_atoms_Å": "Te 0.000 0.000 0.000; O -3.378 -1.277 -0.149; C -2.588 -2.260 -0.077; O -1.401 -2.169 0.352; C -3.089 -3.632 -0.495; C -4.187 -3.647 -1.536; O -4.409 -4.645 -2.220; O -4.926 -2.572 -1.669; H -2.259 -4.262 -0.836; H -3.506 -4.113 0.409; O 0.830 1.738 -0.229; O 0.419 0.043 1.945; O -1.756 0.805 0.266; H -4.528 -1.851 -1.075; H 0.388 2.474 0.300; H -0.008 -0.730 2.420; H -2.458 0.106 0.133; O -1.002 -1.907 3.147; H -1.259 -2.246 2.268; H -1.728 -1.281 3.387; O -3.220 -2.337 -5.379; H -3.657 -1.503 -5.610; H -3.957 -2.979 -5.228; O -0.824 -6.247 -3.877; H -0.200 -6.986 -3.914; H -1.525 -6.532 -3.239; O -2.828 -6.910 -2.131; H -2.491 -7.009 -1.228; H -3.393 -6.103 -2.103; O 0.225 -3.881 -2.913; H 0.382 -3.992 -1.947; H -0.112 -4.752 -3.230; O -5.169 -4.218 -4.864; H -5.028 -4.390 -3.907; H -6.067 -3.859 -4.924; O -0.670 0.238 -2.448; H -1.336 0.938 -2.537; H -1.138 -0.617 -2.701; O -0.274 3.704 1.188; H -0.584 3.215 1.989; H -1.082 4.023 0.757; O -0.896 2.020 3.268; H -0.331 1.329 2.837; H -0.443 2.251 4.094; O -2.859 0.070 3.726; H -3.509 0.122 3.009; H -2.258 0.836 3.579; O -1.821 -2.072 -3.004; H -1.102 -2.753 -3.010; H -2.296 -2.165 -3.862; O 0.588 -3.973 -0.156; H -0.169 -3.388 0.087; H 0.381 -4.832 0.242"}], "run_times": ["a search by a learned potential (OrbMol-v2, with a cheap continuum), with single points by B3LYP-D4 in C-PCM water in PySCF, 3 runs (3 to 11 atoms): 18 to 197 s each on 8 vCPUs (AMD EPYC).", "relaxation of the likeliest forms by B3LYP-D4 in C-PCM water, in PySCF, 4 runs (3 to 11 atoms): 17 to 169 s each on 4 vCPUs (AMD EPYC).", "a search by a learned potential (OrbMol-v2, with a cheap continuum), with single points and forces by B3LYP-D4 in C-PCM water in PySCF, 2 runs (11 to 15 atoms): 147 to 156 s each on 8 vCPUs (AMD EPYC).", "relaxation of the likeliest forms by B3LYP-D4 in C-PCM water, in PySCF, 2 runs (15 to 23 atoms): 243 to 633 s each on 8 vCPUs (AMD EPYC).", "vibrations by B3LYP-D4 in C-PCM water, in PySCF, 6 runs (3 to 11 atoms): 5 to 209 s each on 4 vCPUs (AMD EPYC, Intel Xeon).", "def2-TZVPD single points in PySCF, in four functionals in SMD water, and in ωB97M-V also in C-PCM and a vacuum, 17 runs (3 to 20 atoms): 11 to 728 s each on 4 vCPUs (AMD EPYC, Intel Xeon).", "a search for forms with more bound waters by a learned potential (OrbMol-v2, with a cheap continuum), with single points by B3LYP-D4 in C-PCM water in PySCF, 2 runs (15 to 23 atoms): 74 to 83 s each on 8 vCPUs (AMD EPYC).", "a search of outer waters by a learned potential (OrbMol-v2, with a cheap continuum), 14 runs (45 to 56 atoms): 521 to 1,293 s each on 32 vCPUs (AMD EPYC, Intel Xeon).", "relaxation with outer waters by B3LYP-D4 in C-PCM water, in PySCF, 14 runs (45 to 56 atoms): 324 to 1,287 s each on 16 vCPUs (AMD EPYC, Intel Xeon).", "def2-TZVPD single points in PySCF, in three functionals in SMD water, 12 runs (45 to 48 atoms): 617 to 1,094 s each on 16 vCPUs (AMD EPYC, Intel Xeon).", "vibrations with outer waters by B3LYP-D4 in C-PCM water, in PySCF, 9 runs (47 to 53 atoms): 1,171 to 2,459 s each on 32 vCPUs (AMD EPYC).", "a search by a learned potential (OrbMol-v2, with a cheap continuum), with single points and forces by B3LYP-D4 in C-PCM water in PySCF (23 atoms): 511 s on 16 vCPUs (AMD EPYC).", "vibrations by B3LYP-D4 in C-PCM water, in PySCF, 2 runs (17 to 20 atoms): 314 to 379 s each on 16 vCPUs (AMD EPYC, Intel Xeon).", "def2-TZVPD single points in PySCF, in three functionals in SMD water, 2 runs (53 to 56 atoms): 926 to 1,287 s each on 32 vCPUs (AMD EPYC, Intel Xeon)."]}